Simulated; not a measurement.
{"formula": "BaAl4O7", "space_group": "Pmn2_1", "property": "refractive index and optical absorption", "method": {"name": "r²SCAN by independent particles, moved to HSE06's gap, without excitons, local fields, phonons or spin–orbit coupling", "program": "dft", "known_error": "In our tests on 54 crystals with direct gaps over 1.2 eV, it missed the refractive index measured below the gap by 3% on average, while Abbe numbers were about a quarter too high, and absorption near the edge was often only half the measured."}, "notes": ["The onsets share the error of HSE06's gap. In our tests on 19 crystals other than halides to which it gave over 6 eV, HSE06 missed the measured gap, mostly an edge of absorption, by 0.65 eV on average, and was usually too narrow.", "The remaining notes are on the crystal's structure and ground state.", "The gap in r²SCAN is typically 20 to 30% too narrow, by our tests."], "caution": "The crystal's structure or ground state is in some doubt; see the notes after the results.", "structure": {"cell": {"a": 12.823, "b": 5.151, "c": 4.902}, "sites": [["Ba", "2a", 0, 0.1774, 0], ["Al", "4b", 0.1188, 0.6794, 0.4802], ["Al", "4b", 0.2495, 0.1781, 0.4708], ["O", "2a", 0, 0.7966, 0.3668], ["O", "4b", 0.1324, 0.735, 0.8288], ["O", "4b", 0.1365, 0.3515, 0.4076], ["O", "4b", 0.2232, 0.8641, 0.3259]], "relaxed_in": "r²SCAN", "starting_structure": "a calculated one from the Alexandria database"}, "values": {"refractive_index_at_long_wavelengths": 1.64, "electronic_permittivity": 2.69, "refractive_index_at_589_nm": 1.65, "refractive_index_at_589_nm_by_polarisation": {"along a": 1.65, "along b": 1.66, "along c": 1.66}, "birefringence_at_long_wavelengths": 0.005, "birefringence_at_589_nm": 0.006, "abbe_number": 60, "onset_of_direct_absorption_at_1_per_μm_eV": 6.62, "onset_above_band_gap_eV": 0.56, "onset_of_direct_absorption_at_10_per_μm_eV": 7.38, "direct_absorption_at_589_nm_per_μm": 0, "efficiency_of_an_ideal_solar_cell_0.5_μm_thick_by_direct_absorption_percent": 0.0}, "ground_state": {"method": "r²SCAN", "program": "dft", "energy_above_hull_meV_per_atom": 38, "magnetic_order": "none"}, "notes_on_the_results": {"notes": ["Every transition is moved up by 0.99 eV, which makes the least direct gap 6.26 eV, as in HSE06. The band gap in HSE06 is 6.06 eV, and without phonons nothing is absorbed between the two.", "The transition across r²SCAN's least direct gap, at Γ, is weak: its Kane energy 2|p|²/m is 0.39 eV, as a mean over polarisations (0.00 along a, 0.19 along b and 0.97 along c). That is summed over the 2 transitions within about 0.03 eV of the lowest. The first transition at that point whose mean Kane energy is 1 eV or more lies 0.38 eV higher.", "Direct absorption that is under 1 per μm, but can still matter in a thick piece, begins at the least direct gap of 6.26 eV.", "The polarisations' onsets lie close together: their spread, from where one reaches 1 per μm to where all do, is 0.08 eV.", "Up to 13 eV, the mean ε₂, smoothed, has a peak of 3.4 at 9.1 eV.", "The remaining notes are on the crystal's structure and ground state.", "Another structure of this formula, one built by analogy with a form of SrAl₄O₇, in space group C2/c, lies 21 meV per atom below the crystal."]}, "run_times": {"this_property": ["HSE06 single point with band energies (24 atoms, 18 k-points, bands at 6 k-points): 20 s on 16 vCPUs (AMD EPYC).", "r²SCAN single point with independent-particle optics, 2 runs (24 atoms, 60 k-points): 32 s (1 k-point for the optics, 55 empty bands) and 11 min (81 empty bands) on 4 vCPUs (AMD EPYC).", "Together these used 51 vCPU-minutes."]}}